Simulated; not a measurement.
{"formula": "C19H13BrO3S", "space_group": "P-1", "property": "point defect", "of": {"defect": "C vacancy", "site": ["C", "2i", 0.1022, 0.1244, 0.4335]}, "method": {"name": "r²SCAN+rVV10 supercell at one k-point, searched from several starting structures in PBEsol, corrected for its size, and set against HSE06's band edges", "program": "VASP 6.6.1, with our DFT code for the band edges and the permittivity, and pydefect 0.10.1 for the correction"}, "notes": ["The remaining notes are on the crystal's structure and ground state.", "In a crystal of molecules, the gap in r²SCAN+rVV10 was typically 35 to 45% narrower than by G₀W₀ in our tests."], "caution": "Some of these results are doubtful; see the notes after them.", "values": {"host_band_gap_eV": 3.52, "stable_charges": [0, -1], "transition_levels": [{"charges": "0/-1", "above_valence_band_eV": 3.44, "below_conduction_band_eV": 0.08}], "formation_energy_with_fermi_level_at_valence_band_top_eV": {"0": 0.81, "-1": 4.26}, "formation_energy_with_fermi_level_in_mid_gap_eV": 0.81, "growth_for_these_energies": {"chemical_potentials_from_elements_at_0_K_eV": {"C": 0.0}, "in_equilibrium_with": ["the phases into which the crystal would decompose, in its place", "elemental C", "solid (H₃O)Br·2H₂O from the Materials Project", "solid (H₃O)Br·3H₂O from the Materials Project"]}, "unpaired_electrons": {"0": 0, "-1": 1}}, "structure": {"cell": {"a": 6.767, "b": 10.85, "c": 11.089, "alpha": 109.08, "beta": 103.18, "gamma": 91.89}, "sites": [["C", "2i", 0.0184, 0.2287, 0.4026], ["C", "2i", 0.1022, 0.1244, 0.4335], ["C", "2i", 0.1275, 0.3526, 0.4481], ["C", "2i", 0.1948, 0.1844, 0.9051], ["C", "2i", 0.1905, 0.3677, 0.8227], ["C", "2i", 0.2157, 0.1342, 0.0056], ["C", "2i", 0.2141, 0.321, 0.9301], ["C", "2i", 0.2123, 0.4989, 0.8425], ["C", "2i", 0.2583, 0.221, 0.1365], ["C", "2i", 0.2572, 0.4096, 0.064], ["C", "2i", 0.2566, 0.5835, 0.973], ["C", "2i", 0.2795, 0.355, 0.1649], ["C", "2i", 0.2762, 0.5469, 0.0838], ["C", "2i", 0.3023, 0.1442, 0.5092], ["C", "2i", 0.3134, 0.6715, 0.1922], ["C", "2i", 0.3176, 0.7694, 0.1388], ["C", "2i", 0.3264, 0.3724, 0.5253], ["C", "2i", 0.3493, 0.9142, 0.1909], ["C", "2i", 0.4138, 0.2677, 0.554], ["H", "2i", 0.0165, 0.0281, 0.398], ["H", "2i", 0.062, 0.4322, 0.4211], ["H", "2i", 0.1632, 0.119, 0.8033], ["H", "2i", 0.1528, 0.2964, 0.7235], ["H", "2i", 0.1988, 0.0288, 0.9835], ["H", "2i", 0.1953, 0.5376, 0.7628], ["H", "2i", 0.2023, 0.9538, 0.1872], ["H", "2i", 0.2741, 0.1829, 0.2169], ["H", "2i", 0.3099, 0.4197, 0.2661], ["H", "2i", 0.37, 0.0618, 0.5292], ["H", "2i", 0.4128, 0.4686, 0.5603], ["H", "2i", 0.4265, 0.9481, 0.1293], ["H", "2i", 0.4397, 0.9528, 0.2924], ["O", "2i", 0.228, 0.602, 0.3802], ["O", "2i", 0.2526, 0.8382, 0.402], ["O", "2i", 0.2828, 0.7166, 0.0065], ["S", "2i", 0.3256, 0.7112, 0.3598], ["Br", "2i", 0.2482, 0.7976, 0.7089]], "relaxed_in": "r²SCAN+rVV10", "starting_structure": "a measured one from the Crystallography Open Database"}, "ground_state": {"method": "r²SCAN+rVV10", "program": "our DFT code", "energy_above_hull_meV_per_atom": 237, "magnetic_order": "none"}, "notes_on_the_results": {"notes": ["Charges from +2 to −2 were calculated, in a supercell of 148 atoms whose images lie 11.6 Å apart. There, at one mean-value k-point, away from Γ, VASP relaxed ten defect structures with PBEsol, and then, with r²SCAN+rVV10, the best at each charge that the defect held. A relaxation stops, often at its first step in the second functional, once it is predicted to gain under 4 meV more in the first or 8 meV in the second, and that gain is counted. One that runs out of steps may have up to 50 meV left. The size correction (after Kumagai and Oba) uses a static permittivity of 2.8 to 3.9 by axis. Of two sites it is on the one that is lowest at a charge of 0, by 0.47 eV in PBEsol. Its other charges were started only there, and on another site its levels may differ. Of the 19 sites that C has, only three were calculated.", "Aligned by the mean electrostatic potential, HSE06's valence-band top lies 0.29 eV below r²SCAN+rVV10's, and its conduction-band bottom 0.35 eV above r²SCAN+rVV10's, whose gap is 2.88 eV with the supercell's settings. Unless it is said below, a deep level stays put while those edges move, so its depth changes by that edge's shift.", "At a charge of 0, one H atom nearby moves 1.9 Å, into the empty site, and then has 1 C at 1.10 Å, while one other H atom moves 1.3 Å towards the site, and 3 atoms have between them formed 1 C–H bond of 1.10 Å and 1 C–C bond of 1.50 Å. At a charge of −1, with one unpaired electron and 85% of the atoms' spin on five C, one H atom nearby moves 2.0 Å away from the site, and then has 1 C at 1.11 Å, and 4 atoms have between them formed 1 C–H bond of 1.11 Å and 1 C–C bond of 1.39 Å.", "By these energies the crystal can't form from Br₂, H₂ and O₂ at 1000 K and 1 bar (−1.08 eV for Br, −0.71 eV for H and −1.10 eV for O), so, of the growths that its competing phases allow, the one that needs the least of those gases is taken, whether or not it is the best. These energies put the crystal 237 meV per atom above its competing phases of other formulas, so it is taken as level with them, which narrows the chemical potentials' range or fixes them.", "It didn't settle on every site, so a lower one may have been missed.", "These numbers aren't settled, and are only for information. With the Fermi level at the valence-band top, the formation energy came out at 8.59 eV at a charge of −2.", "No growth is in equilibrium with so unstable a crystal. Its own atoms' chemical potentials are on average 0.24 eV higher than those that are used, and one element's may be many times that, which would shift the formation energies, but not the levels.", "The level (0/−1) lies inside r²SCAN's own conduction band, and would leave the gap if it moved with that edge to HSE06's. The level (0/−1) lies so near the conduction-band bottom that the charge −1 may not be stable. By this method, the last electron at a charge of −1 is bound hardly more deeply, if at all, than one that traps itself in the perfect crystal, which gains perhaps 0.21 eV with its self-interaction avoided. So it may belong or pass to the host, and that charge may not be stable. Only the nearest neighbours are listed, so longer bonds may be left out. HSE06 often makes so wide a gap too narrow, by a few tenths of an eV or, in the widest, by over 2 eV, so levels may lie further from one edge or both than is given, and one just inside the true gap may be missed. The edges' error also passes into the formation energies of charged states, and of those with a shallow or localised carrier."], "on_the_method": {"known_error": "This sort of defect wasn't checked systematically, but donors' levels deeper than 0.1 eV were 0.4 eV from measured ones on average, and anion vacancies' 0.6 eV; formation energies were 0.5 eV off for Schottky and Frenkel pairs, nearly all in halides, and a like calculation of neutral oxygen vacancies was 0.8 eV off."}}, "run_times": {"this_property": ["Our DFT code, r²SCAN single point, 2 runs (74 atoms): 19 s (16 k-points) and 40 s (60 k-points) on 16 vCPUs (Intel Xeon).", "Our DFT code, r²SCAN single point with band energies, 3 runs (74 atoms): from 35 s (16 k-points, bands at 15 k-points) to 62 s (16 k-points, bands at 77 k-points) on 16 vCPUs (Intel Xeon), summing to 2.3 min.", "Our DFT code, HSE06 single point with band energies (74 atoms, 12 k-points, bands at 1 k-point): 4.8 min on 32 vCPUs (Intel Xeon).", "Our DFT code, r²SCAN DFPT Γ-point phonons, permittivity and Born charges with their ground state (74 atoms, 36 k-points, further k-points of its own for the field's response): 12 min on 16 vCPUs (Intel Xeon).", "pydefect, finite-size charge corrections, 10 runs: 2 to 3 s each on 4 vCPUs, summing to 21 s.", "Its runs, timed or not, include those on the perfect crystal, and any on an element, but not those behind its hull of competing phases."]}}